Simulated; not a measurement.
{"formula": "Ta4FeAl", "space_group": "P4/mcc", "property": "magnetocrystalline anisotropy and orbital moments", "method": {"name": "r²SCAN with spin–orbit coupling, in the projected form, by second variation, summed by tetrahedra", "program": "dft", "known_error": "On 20 ferromagnetic metals in our tests, given their measured structures and orders, it had the measured easy direction for 16 and the anisotropy constant within a factor of two for 10, but another order can reverse its sign. r²SCAN has no unique form for spins that can tilt. On 60 random magnets with small cells, in the DFT code but with smearing, older PAW data and coarser k-meshes, the spin–orbit part in its multicollinear form, which we trust less, differed from the projected form's by a median of 21%, and had the other sign for 6. In the projected form, second variation came within 10% of self-consistent runs for 56 of the 58 of those that had both."}, "notes": ["With so heavy an element, second variation can be a third off a self-consistent result.", "The anisotropy is for 0 K, and includes the dipolar energy. We haven't tested the orbital moments against measurements.", "The remaining notes are on the crystal's structure and ground state.", "r²SCAN puts the magnetic metals Cr, Fe and Co too low in energy beside many of their compounds, so one that has been made can seem unstable, most of all where that element is among its competing phases.", "r²SCAN can give a metal moments that are too large, or that the real one lacks, and can choose the wrong order."], "values": {"anisotropy_constant_MJ_per_m3": -3.29, "anisotropy_energy_meV_per_magnetic_atom": -2.0, "easy_plane_at_right_angles_to": "c", "direction_is_clear_of_the_k_point_error": true, "orbital_moments_μB": {"spins along c": {"Fe": 0.076}, "spins along a": {"Fe": 0.031}}}, "structure": {"cell": {"a": 6.299, "c": 5.011}, "sites": [["Ta", "8m", 0.1452, 0.3297, 0], ["Fe", "2a", 0, 0, 0.25], ["Al", "2c", 0.5, 0.5, 0.25]], "relaxed_in": "r²SCAN", "starting_structure": "a calculated one from the Alexandria database"}, "ground_state": {"method": "r²SCAN", "program": "dft", "energy_above_hull_meV_per_atom": 79, "magnetic_order": "antiferromagnetic"}, "notes_on_the_results": {"notes": ["In the calculated order, spins are parallel out to 5.01 Å, and opposed in all of the Fe–Fe pairs at 6.30 Å and in all at 6.78 Å. The real crystal's pattern can be another.", "Spin–orbit coupling is added to the collinear state by second variation. In r²SCAN the spin moments within atomic spheres are Fe ±1.68 μB.", "The spins lie in the plane at right angles to c. Along c they cost 2.04 meV per magnetic atom more, so K = −3.29 MJ/m³, to within about 0.42 from the k-points and how they are summed.", "In meV per magnetic atom, the energy along a less that along c is made of −2.60 from spin–orbit coupling in second variation with smearing, +0.52 from removing the smearing and +0.03 from the dipolar fields between the atoms (without a sample's shape). Half the change in each element's spin–orbit energy is Ta −2.29, Fe −0.81, Al −0.01. That splits what two elements cause together equally between them, and would add up to the first part if second order were exact.", "Orbital moments are means over a site's atoms, projected on orthogonalised (Löwdin) atomic orbitals, in second variation, and positive where parallel to the atom's spin.", "The dipolar part is summed over the spin density of the run without spin–orbit coupling. It leaves out each atom's field on itself, taking an atom to be all the points that lie nearest to it.", "In its projected form, r²SCAN sees the spin density only along the direction that is being tested, so a tilt of the spins away from that direction has no exchange field.", "The finest k-mesh has 2,916 points. The directions' energies are summed on it by tetrahedra, which have no smearing but converge more slowly with the k-mesh. The density, the spin and orbital moments and the elements' shares have a Gaussian smearing of 0.1 eV. The PAW data and the cutoff, of 561 eV, are the defaults of the DFT code."]}, "run_times": {"this_property": ["r²SCAN single point (24 atoms, 108 k-points, spin-polarised): 97 s on 8 vCPUs (Intel Xeon).", "NumPy and SciPy, dipolar sum over the spin density: 10 s on 8 vCPUs (Intel Xeon).", "r²SCAN single point with force-theorem magnetic anisotropy, continued from the converged state, 2 runs (24 atoms, 108 k-points, spin-polarised): 19 min (864-point k-mesh for the non-self-consistent bands) and 29 min (2,916-point k-mesh for the non-self-consistent bands) on 8 vCPUs (Intel Xeon).", "Together these used 6.7 vCPU-hours."]}}